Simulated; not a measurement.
{"formula": "NaGaP2Se6", "space_group": "P-31c", "property": "relaxed structure and formation energy", "method": {"name": "r²SCAN+rVV10", "program": "dft", "known_error": "On layered crystals in our tests, it missed measured formation enthalpies by 0.08 eV per atom and volumes by 1.9% on average. Its competing phases and elements may have used any of our builds. Put on one zero, their energies agreed within 0.13 meV per atom in nine of ten, but about one magnetic run in fifty ended in another state."}, "notes": ["A learned potential took the relaxation's first steps, and DFT finished it. No distortion of lower symmetry was looked for, except any that an order of spins or orbitals brings, so the crystal may be unstable against one.", "The hull is built from a list of measured and predicted phases of these elements, in the same method. Most of those were relaxed by a learned potential and then loosely by DFT, which in a few left the potential's cell as it was.", "Through its 6 Se, Na shares edges with 3 Ga, and corners with 6 P. Through its 6 Se, Ga shares edges with 3 Na, and corners with 6 P. Through its 3 Se, P shares corners with 3 Na and 3 Ga.", "Our list of phases has no other structure of this formula, so none was compared.", "The gap in r²SCAN+rVV10 is typically 20 to 30% too narrow, by our tests."], "values": {"formation_energy_eV_per_atom": -0.478, "energy_above_hull_meV_per_atom": 0, "cohesive_energy_eV_per_atom": 3.22, "band_gap_eV": 1.46, "gap_is_direct": false, "least_direct_gap_eV": 1.53, "density_g_per_cm3": 4.29, "volume_Å3_per_atom": 24.35, "magnetic_order": "none", "dimensions_of_bonding": 2, "is_polar": false, "nearest_neighbours_Å": {"P–Se": 2.2, "Ga–Se": 2.63, "Na–Se": 2.94}, "neighbours": {"Na": "6 Se at 2.94 Å [NaSe₆ octahedron]", "Ga": "6 Se at 2.63 Å [GaSe₆ octahedron, angles 81 to 103°]", "P": "3 Se at 2.20 Å and 1 P at 2.24 Å", "Se": "1 P at 2.20 Å, 1 Ga at 2.63 Å and 1 Na at 2.94 Å"}, "shortest_distances_of_other_pairs_Å": {"Na–Ga": 3.72}, "lowest_mixture_of_other_formulas": [{"formula": "GaPSe4", "space_group": "P2_1/c", "share_of_atoms": 0.6, "formation_energy_eV_per_atom": -0.347, "structure_is_by_analogy": true}, {"formula": "Na4P2Se6", "space_group": "C2/m", "share_of_atoms": 0.3, "formation_energy_eV_per_atom": -0.842, "structure_is_by_analogy": true}, {"formula": "PSe", "space_group": "P2_1/c", "share_of_atoms": 0.1, "formation_energy_eV_per_atom": -0.082, "structure_is_from": "the Materials Project"}], "energy_above_that_mixture_meV_per_atom": -9}, "structure": {"cell": {"a": 6.445, "c": 13.538}, "sites": [["Na", "2c", "1/3", "2/3", 0.25], ["Ga", "2a", 0, 0, 0.25], ["P", "4f", "1/3", "2/3", 0.6674], ["Se", "12i", 0.0279, 0.3199, 0.6221]], "relaxed_in": "r²SCAN+rVV10", "before_relaxation": {"source": "a guess, made by putting other elements into another crystal's structure, and relaxing or resizing it with learned potentials", "space_group": "P-31c", "cell": {"a": 6.469, "c": 14.406}, "sites": [["Na", "2c", "1/3", "2/3", 0.25], ["Ga", "2a", 0, 0, 0.25], ["P", "4f", "1/3", "2/3", 0.6725], ["Se", "12i", 0.0309, 0.3192, 0.6297]]}}, "notes_on_the_results": {"notes": ["The strongest bonds, judged by their lengths, form layers, and the shortest contact between those is Se–Se at 3.85 Å.", "The formation energy is relative to bcc Na, α-Ga, black P (measured enthalpies usually start from red P or else from white P, which lies higher) and trigonal Se.", "No moments survive from a start with parallel spins.", "The band gap is indirect, from a point near k = (0.64, −0.3, 0.5) to Γ. The least direct gap lies at Γ. Here k is in the reciprocal axes of the conventional cell."]}, "run_times": {"relaxation_and_ground_state": ["The learned potential PET-MAD, first guess at the structure, which DFT may not use (20 atoms): 12 s on 4 vCPUs (AMD EPYC).", "r²SCAN+rVV10 single point (20 atoms, 32 k-points, spin-polarised): 38 s on 4 vCPUs (Intel Xeon).", "r²SCAN+rVV10 relaxation, 2 runs (20 atoms): 15 s (108 k-points, 2 steps) and 24 s (32 k-points, 8 steps) on 16 vCPUs (Intel Xeon).", "r²SCAN+rVV10 single point with band energies, 5 runs (20 atoms, 32 k-points): from 9 s (bands at 12 k-points) to 24 s (bands at 33 k-points) on 16 vCPUs (Intel Xeon), summing to 81 s.", "Together these used 35 vCPU-minutes."]}}